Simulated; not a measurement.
{"formula": "Hf5Mn4Pt", "space_group": "P4/mmm", "property": "magnetic ground state among collinear orders", "method": {"name": "r²SCAN", "program": "dft", "known_error": "On metals of V to Ni other than oxides and halides in our tests, it told rightly whether a magnet has a net moment or is an antiferromagnet in 82 of 96, made strong magnets' net moments 14% too large on average, and gave moments to 13 of 22 that have no magnetic order. Its competing phases and elements may have used any of our builds. Put on one zero, their energies agreed within 0.13 meV per atom in nine of ten, but about one magnetic run in fifty ended in another state."}, "notes": ["The moments are spins alone, and a site's is that within a sphere whose radius is about 0.4 of its atom's shortest bond.", "A label such as Hf2 counts that element's sites, in the structure's order.", "The values with spin–orbit coupling rest on a further run, with no atom moved and the spins started along c. All the others leave it out.", "Plain r²SCAN's moments in the antiferromagnetic metals that we tested were about right where the measured ones are large, but 1 to 2 μB too high where those are about 2 μB or less. Plain r²SCAN also gives moments, small or large, to many metals that have no magnetic order.", "r²SCAN's large moments on Mn made several metals' volumes over 5% too large in our tests."], "caution": "Some of these results are doubtful; see the notes after them.", "structure": {"cell": {"a": 3.217, "c": 16.189}, "sites": [["Hf", "1a", 0, 0, 0], ["Hf", "2g", 0, 0, 0.208], ["Hf", "2g", 0, 0, 0.3948], ["Mn", "2h", 0.5, 0.5, 0.1026], ["Mn", "2h", 0.5, 0.5, 0.304], ["Pt", "1d", 0.5, 0.5, 0.5]], "relaxed_in": "r²SCAN", "starting_structure": "a calculated one from the Alexandria database"}, "values": {"magnetic_order": "antiferromagnetic", "kind_of_order_is_decided_in_this_method": true, "net_moment_μB_per_formula_unit": 0.0, "site_moments_μB": {"Hf2": [0.22, -0.22], "Mn1": [3.01, -3.01]}, "with_spin_orbit": {"sizes_of_spin_moments_μB": {"Hf": {"from": 0.0, "to": 0.21}, "Mn": {"from": 0.04, "to": 3.04}}}, "without_it_on_the_same_k_points": {"sizes_of_spin_moments_μB": {"Hf": {"from": 0.0, "to": 0.22}, "Mn": {"from": 0.03, "to": 3.03}}}, "list_of_orders": [{"order": "spins opposed in none of the Mn1–Mn1 pairs at 3.05 Å, none at 3.24 Å and all at 12.83 Å", "energy_meV_per_magnetic_atom": -0.7}, {"order": "parallel spins", "energy_meV_per_magnetic_atom": 0}, {"order": "spins opposed in none of the Mn1–Mn1 pairs at 3.05 Å, half at 3.24 Å and none at 12.83 Å", "energy_meV_per_magnetic_atom": 28}, {"order": "the ground state's order (spins opposed in all of the Mn1–Mn1 pairs at 3.05 Å, none at 3.24 Å and all at 12.83 Å)", "energy_meV_per_magnetic_atom": 32}]}, "ground_state": {"method": "r²SCAN", "program": "dft", "energy_above_hull_meV_per_atom": 122}, "notes_on_the_results": {"notes": ["By their coarse meshes of k-points, the list's energies can be several meV off.", "Spins are parallel out to 3.22 Å, and opposed in all of the Mn1–Mn1 pairs at 3.32 Å and in none at 4.55 Å. The spins form alternating (001) layers, 3.3 to 12.9 Å apart.", "This is the lowest state found from 20 collinear starts. The list's distances and energies, per magnetic atom, are from rougher runs with fewer k-points, on the structure relaxed from parallel spins. With the two compared states relaxed and with the full k-points, this state lies 17.1 meV per magnetic atom below parallel spins. The order that is lowest in the list ends 16.1 meV per magnetic atom above this one. The list leaves out further states, from +38 up. The atoms that count as magnetic here are half of the Mn.", "This order ends lower than in the list, after a relaxation that strains the crystal by up to 1.9% and shifts atoms by up to 0.11 Å."]}}